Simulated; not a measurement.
{"formula": "Li3Tl2RhO6", "space_group": "C2/m", "property": "relaxed structure and formation energy", "method": {"name": "r²SCAN", "program": "our DFT code", "known_error": "On oxides and halides in our tests, it missed measured formation enthalpies by 0.07 eV per atom and volumes by 1% on average. Its competing phases and elements may have used any of our builds. Put on one zero, their energies agreed within 0.13 meV per atom in nine of ten, but about one magnetic run in fifty ended in another state."}, "notes": ["A learned potential took the relaxation's first steps, and DFT finished it. No distortion of lower symmetry was looked for, except any that an order of spins or orbitals brings, so the crystal may be unstable against one.", "The values with spin–orbit coupling rest on a further run, with no atom moved. All the others leave it out. In our tests on six compounds, our DFT code and VASP differed by 0.01 eV per atom on average in the coupling's effect on the formation energy.", "The hull is built from a list of measured and predicted phases of these elements, in the same method. Most of those were relaxed by a learned potential and then loosely by DFT, which in a few left the potential's cell as it was.", "In our tests the cohesive energies of 22 transition metals missed by 0.4 eV per atom on average, and a compound carries its elements' errors in proportion.", "Without spin–orbit coupling, which lowers free atoms of Tl, Pb, Bi and Po, the cohesive energy is too high.", "A label such as Li1 counts that element's sites, in the structure's order.", "The formation energy is relative to bcc Li, hcp Tl, fcc Rh and O₂ molecules.", "Our list of phases has no other structure of this formula, so none was compared."], "caution": "Some of these results are doubtful; see the notes after them.", "values": {"formation_energy_eV_per_atom": -1.331, "energy_above_hull_meV_per_atom": 13, "cohesive_energy_eV_per_atom": 3.95, "band_gap_eV": 0.9, "gap_is_direct": false, "least_direct_gap_eV": 1.12, "density_g_per_cm3": 7.67, "volume_Å3_per_atom": 11.34, "magnetic_order": "none", "formation_energy_with_spin_orbit_eV_per_atom": -1.316, "band_gap_with_spin_orbit_eV": 0.9, "least_direct_gap_with_spin_orbit_eV": 1.12, "dimensions_of_bonding": 3, "is_polar": false, "nearest_neighbours_Å": {"Li–O": 2.0, "Rh–O": 2.03, "Tl–O": 2.28}, "neighbours": {"Li1": "6 O (2 at 2.26 and 4 at 2.27 Å) [LiO₆ octahedron, angles 80 to 100°]", "Li2": "4 O (2 at 2.00 and 2 at 2.05 Å) [LiO₄, with angles of 91, 97, 103 and 168°]", "Tl": "6 O (2 at 2.28 and 4 at 2.34 Å) [TlO₆ octahedron, angles 74 to 101°]", "Rh": "6 O (4 at 2.03 and 2 at 2.04 Å) [RhO₆ octahedron]", "O1": "3 Li (2 at 2.00 and 1 at 2.26 Å), 1 Rh at 2.04 Å and 2 Tl at 2.34 Å", "O2": "1 Rh at 2.03 Å, 2 Li at 2.05 and 2.27 Å and 2 Tl at 2.28 and 2.34 Å"}, "shortest_distances_of_other_pairs_Å": {"Li–Li": 2.49, "Li–Rh": 2.84, "Li–Tl": 3.08, "Tl–Tl": 3.2, "Tl–Rh": 3.26}, "lowest_mixture_of_other_formulas": [{"formula": "Li2RhO3", "space_group": "C2/m", "share_of_atoms": 0.5, "formation_energy_eV_per_atom": -1.586, "structure_is_from": "the Materials Project"}, {"formula": "LiTlO2", "space_group": "P4/nmm", "share_of_atoms": 0.333, "formation_energy_eV_per_atom": -1.279, "structure_is_from": "our own calculations"}, {"formula": "Tl4O3", "space_group": "P2_1/m", "share_of_atoms": 0.097, "formation_energy_eV_per_atom": -0.727, "structure_is_from": "the Materials Project"}, {"formula": "Tl2O3", "space_group": "Ia-3", "share_of_atoms": 0.069, "formation_energy_eV_per_atom": -0.783, "structure_is_from": "the Materials Project"}], "energy_above_that_mixture_meV_per_atom": 13}, "structure": {"cell": {"a": 5.537, "b": 10.101, "c": 5.105, "beta": 107.6}, "sites": [["Li", "2a", 0, 0, 0], ["Li", "4g", 0, 0.3769, 0], ["Tl", "4h", 0, 0.1703, 0.5], ["Rh", "2d", 0, 0.5, 0.5], ["O", "4i", 0.2629, 0, 0.7368], ["O", "8j", 0.213, 0.3556, 0.7371]], "relaxed_in": "r²SCAN", "before_relaxation": {"source": "a calculated one from the Alexandria database", "space_group": "C2/m", "cell": {"a": 5.631, "b": 10.299, "c": 5.175, "beta": 107.38}, "sites": [["Li", "2a", 0, 0, 0], ["Li", "4g", 0, 0.3778, 0], ["Tl", "4h", 0, 0.1707, 0.5], ["Rh", "2d", 0, 0.5, 0.5], ["O", "4i", 0.2633, 0, 0.735], ["O", "8j", 0.2104, 0.3574, 0.7359]]}}, "notes_on_the_results": {"notes": ["Through its 6 O, Li1 shares edges with 4 Li, 4 Tl and 2 Rh, and corners with 4 Tl and 2 Rh. Through its 4 O, Li2 shares edges with 3 Li and 2 Rh, and corners with 8 Tl. Through its 6 O, Tl shares edges with 2 Li, 3 Tl and 3 Rh, and corners with 10 Li. Through its 6 O, Rh shares edges with 6 Li and 6 Tl, and corners with 2 Li.", "No moments survive from a start with parallel spins.", "The band gap is indirect, from the zone-boundary point k = (0, 1, 0.5) to Γ. The least direct gap lies at Γ. Here k is in the reciprocal axes of the conventional cell.", "In our tests on compounds of Rh, Ir, Pd, Pt or Au with oxygen or a halogen, so narrow a gap in r²SCAN was typically 45 to 65% narrower than HSE06's, which may itself be too wide."]}, "run_times": {"relaxation_and_ground_state": ["The learned potential PET-MAD, first guess at the structure, which DFT may not use (12 atoms): 8 s on 4 vCPUs (AMD EPYC).", "Our DFT code, r²SCAN single point, 3 runs (12 atoms): from 6 s (80 k-points, spin-polarised) to 17 s (288 k-points) on 4 vCPUs (AMD EPYC), summing to 33 s.", "Our DFT code, r²SCAN relaxation (12 atoms, 135 k-points, 8 steps): 10 s on 16 vCPUs (Intel Xeon).", "Our DFT code, r²SCAN single point with band energies (12 atoms, 192 k-points, bands at 266 k-points): 5 s on 16 vCPUs (AMD EPYC).", "Our DFT code, r²SCAN single point with band energies (12 atoms, 192 k-points, bands at 20 k-points): 7 s on 4 vCPUs (AMD EPYC).", "Our DFT code, r²SCAN+SOC single point with band energies (12 atoms, 96 k-points, bands at 11 k-points): 8 s on 16 vCPUs (Intel Xeon).", "Together these used 9.3 vCPU-minutes."]}}